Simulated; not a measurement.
{"formula": "SrMgUO5", "space_group": "C2/c", "property": "refractive index and optical absorption", "method": {"name": "r²SCAN by independent particles, moved to HSE06's gap, without excitons, local fields, phonons or spin–orbit coupling", "program": "dft", "known_error": "In our tests on 54 crystals with direct gaps over 1.2 eV, it missed the refractive index measured below the gap by 3% on average, while Abbe numbers were about a quarter too high, and absorption near the edge was often only half the measured."}, "notes": ["The onsets share the error of HSE06's gap. In our three tests on gaps that end in an empty f level, HSE06 without spin–orbit coupling lay 0 to 1.1 eV above the measured optical gap.", "Coordinates of k are in the reciprocal axes of the conventional cell.", "The remaining notes are on the crystal's structure and ground state.", "Where empty 5f levels set the gap, that in r²SCAN can be far narrower than a hybrid functional's, and we haven't tested it against measurement.", "With spin–orbit coupling a gap in r²SCAN is usually too narrow, so it needn't be nearer the real one than the gap without."], "caution": "Some of these results are doubtful; see the notes after them.", "values": {"refractive_index_at_long_wavelengths": 1.88, "electronic_permittivity": 3.52, "refractive_index_at_589_nm": 1.92, "refractive_index_at_589_nm_by_polarisation": {"at 8° from c": 1.9, "along b": 1.91, "nearly perpendicular to the bc plane": 1.94}, "birefringence_at_long_wavelengths": 0.045, "birefringence_at_589_nm": 0.04, "abbe_number": 31, "onset_of_direct_absorption_at_1_per_μm_eV": 4.47, "onset_above_band_gap_eV": 0.42, "onset_of_direct_absorption_at_10_per_μm_eV": 4.93, "direct_absorption_at_589_nm_per_μm": 0, "efficiency_of_an_ideal_solar_cell_0.5_μm_thick_by_direct_absorption_percent": 0.0}, "structure": {"cell": {"a": 7.145, "b": 9.673, "c": 7.989, "beta": 115.26}, "sites": [["Sr", "4e", 0, 0.3306, 0.25], ["Mg", "4e", 0, 0.6873, 0.25], ["U", "4a", 0, 0, 0], ["O", "4e", 0, 0.0768, 0.25], ["O", "8f", 0.0989, 0.1984, 0.6019], ["O", "8f", 0.1985, 0.4492, 0.9097]], "relaxed_in": "r²SCAN", "starting_structure": "a calculated one from the Alexandria database"}, "ground_state": {"method": "r²SCAN", "program": "dft", "energy_above_hull_meV_per_atom": 79, "magnetic_order": "none"}, "notes_on_the_results": {"notes": ["Every transition is moved up by 1.69 eV, which makes the least direct gap 4.05 eV, as in HSE06. That is also its band gap, to within 0.02 eV.", "The transition across r²SCAN's least direct gap, at the zone-boundary point k = (0, 1, 0), is forbidden or nearly so: its Kane energy 2|p|²/m is under 0.01 eV. No transition at that point up to 3.0 eV higher has a mean Kane energy of 1 eV.", "Direct absorption that is under 1 per μm, but can still matter in a thick piece, begins at the least direct gap of 4.05 eV.", "Some polarisation reaches 1 per μm at 4.36 eV, and at 4.80 eV all of them do, a spread of 0.44 eV. The first polarisation lies at 5° from c and the last nearly perpendicular to the bc plane, 76° apart.", "Up to 11 eV, the mean ε₂, smoothed by 0.1 eV, has peaks of 2.7 at 5.6 eV, 4.6 at 8.3 eV and 3.2 at 9.7 eV.", "With an empty 5f shell, the real absorption can begin far under HSE06's gap. UO₃'s begins about 1 eV under it (Wei et al., Chem. Sci. 16, 6744, 2025), and uranyl salts absorb from 2.5 eV (Skrodzki et al., Sci. Rep. 8, 11629, 2018), though our HSE06 gives UO₂F₂ a gap of 5.0 eV. If p, d or f levels of uranium form a band edge, spin–orbit coupling mixes them, which can brighten a weak or forbidden transition, though not one that parity forbids, and can shrink the spread between polarisations. r²SCAN misplaces the f levels of uranium, so the transitions from or to them are unreliable.", "Spin–orbit coupling, which is left out, narrows the least direct gap by 0.34 eV, and may move the onsets by as much."]}, "run_times": {"this_property": ["HSE06 single point with band energies (16 atoms, 45 k-points, bands at 6 k-points): 2.9 min on 16 vCPUs (Intel Xeon).", "r²SCAN single point with independent-particle optics (16 atoms, 84 k-points, 150 bands, k·p interpolation between the k-points): 2.5 min on 4 vCPUs (Intel Xeon).", "r²SCAN single point with independent-particle optics (16 atoms, 84 k-points, 1 k-point for the optics, 58 empty bands): 31 s on 4 vCPUs (Intel Xeon).", "Together these used 59 vCPU-minutes."]}}